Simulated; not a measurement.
{"formula": "Ba2Sn", "space_group": "Fm-3m", "property": "refractive index and optical absorption", "method": {"name": "r²SCAN by independent particles, moved to HSE06's gap, without excitons, local fields, phonons or spin–orbit coupling", "program": "dft", "known_error": "In our tests on 54 crystals with direct gaps over 1.2 eV, it missed the refractive index measured below the gap by 3% on average, while Abbe numbers were about a quarter too high, and absorption near the edge was often only half the measured."}, "caution": "Some of these results are doubtful; see the notes after them.", "structure": {"cell": {"a": 8.425}, "sites": [["Ba", "8c", 0.25, 0.25, 0.25], ["Sn", "4a", 0, 0, 0]], "relaxed_in": "r²SCAN", "starting_structure": "a calculated one from the Alexandria database"}, "values": {"refractive_index_at_long_wavelengths": 3.27, "electronic_permittivity": 10.7, "refractive_index_at_589_nm": 3.79, "abbe_number": null, "onset_of_direct_absorption_at_1_per_μm_eV": 0.67, "onset_above_band_gap_eV": 0.14, "onset_of_direct_absorption_at_10_per_μm_eV": 1.55, "direct_absorption_at_589_nm_per_μm": 46, "efficiency_of_an_ideal_solar_cell_0.5_μm_thick_by_direct_absorption_percent": 13.9}, "ground_state": {"method": "r²SCAN", "program": "dft", "energy_above_hull_meV_per_atom": 44, "magnetic_order": "none"}, "notes_on_the_results": {"notes": ["Every transition is moved up by 0.19 eV, which makes the least direct gap 0.53 eV, as in HSE06. That is also its band gap.", "The transition across r²SCAN's least direct gap, at X, is forbidden or nearly so: its Kane energy 2|p|²/m is under 0.01 eV. The first transition at that point whose mean Kane energy is 1 eV or more lies 0.95 eV higher.", "Up to 8 eV, the mean ε₂, smoothed by 0.1 eV, has peaks of 15 at 2.1 eV, 12 at 3.2 eV and 9.3 at 4.1 eV.", "Light of 589 nm lies above the direct gap, so the index there is the real part of a complex one, which we haven't tested and which can change fast with the wavelength. The index doesn't rise from 656 nm to 486, where it is 4.07 and 2.70, so it has no Abbe number.", "Sunlight (AM1.5G) offers 65.9 mA/cm² above the band gap of 0.53 eV, of which a film 500 nm thick on a mirror, with no reflection at its front, absorbs 57.7. With only the radiative loss of a perfect absorber with that gap, a film's efficiency would be 13.9%.", "Spin–orbit coupling, which is left out, narrows the least direct gap by 0.05 eV, and may move the onsets by as much.", "The onsets share the error of HSE06's gap. In our tests on 27 semiconductors to which it gave under 1 eV, HSE06 missed the measured gap by 0.2 eV on average.", "The remaining notes are on the crystal's structure and ground state.", "The crystal lies 44 meV per atom above another structure of this formula, one from the Materials Project in space group Pnma.", "In r²SCAN, a gap as narrow as this crystal's is often half the real one, or less."]}, "run_times": {"this_property": ["HSE06 single point with band energies (3 atoms, 5×5×5 k-mesh, bands at 2 k-points): 9 s on 16 vCPUs (AMD EPYC).", "r²SCAN single point with independent-particle optics (3 atoms, 6×6×6 k-mesh, 52 bands, k·p interpolation between the k-points): 16 s on 4 vCPUs (AMD EPYC).", "r²SCAN single point with independent-particle optics (3 atoms, 6×6×6 k-mesh, 1 k-point for the optics, 16 empty bands): 6 s on 4 vCPUs (AMD EPYC).", "Together these used 3.9 vCPU-minutes."]}}